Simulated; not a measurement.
{"formula": "SrCrF4", "space_group": "I4/mcm", "property": "surface energy and band edges", "of": {"face": "(1 0 0)", "termination": "2 F, with SrCr at 1.00 Å beneath it as cut"}, "method": {"name": "r²SCAN+U (U = 1 eV on Cr) on a slab, with HSE06 for the band edges that are marked so", "program": "dft", "known_error": "Magnets with a gap are untested, and on ten faces of other crystals ionisation energies were on average 0.8 eV too low in r²SCAN and 0.4 eV off in HSE06, and up to 1.7 and 1.1 too low. No slab in those tests had a U."}, "notes": ["The slab was started in the crystal's magnetic order, and no other was tried at the face.", "The moments are sizes, for each element's outermost atoms, however deep those lie. Each is within a sphere whose radius is about 0.4 of its atom's shortest bond, so a change in that bond at the face changes the value by that alone.", "The cut breaks 12.9 Sr–F (2.49 Å) bonds per nm², for the two new faces together.", "In the slab's middle, the orbitals that have a U started from the crystal's own filling. Near its faces they went on from a thinner slab's, which had started from that too. The free atoms were slightly shaken. The outer ions' other fillings weren't searched, and one may lie lower.", "The slab is bare and stoichiometric. A learned potential (PET-OMat) chose its cut and starting positions, from which r²SCAN+U relaxed it, with its middle held. A reconstruction may have been missed.", "The remaining notes are on the crystal's structure and ground state.", "In our tests on five chlorides and bromides, the gap in r²SCAN with a U was up to 1.5 eV too narrow. We have tested no fluoride, whose gap may be several eV too narrow.", "r²SCAN+U can choose the wrong magnetic order, or give one to a crystal that really has none.", "With a U, an order of the d orbitals can distort a crystal far more than it really does."], "caution": "Some of these results are doubtful; see the notes after them.", "structure": {"cell": {"a": 5.688, "c": 10.878}, "sites": [["Sr", "4a", 0, 0, 0.25], ["Cr", "4d", 0, 0.5, 0.5], ["F", "16l", 0.176, 0.676, 0.126]], "relaxed_in": "r²SCAN+U (U = 1 eV on Cr)", "starting_structure": "a calculated one from the Materials Project", "slab": {"atoms": 72, "thickness_A": 17.1, "surface_cell": {"a": 5.69, "b": 10.88, "gamma": 90.0}}}, "values": {"surface_energy_J_per_m2": 0.57, "ionisation_energy_eV": 5.49, "electron_affinity_eV": 2.28, "ionisation_energy_hse06_eV": 6.31, "electron_affinity_hse06_eV": 1.96, "gap_at_face_eV": 3.21, "tensile_surface_stress_averaged_over_directions_N_per_m": 0.2, "outer_atoms_move_out_from_slab_middle_A": {"F": -0.11}, "moment_within_spheres_of_topmost_atoms_μB": {"Cr": 2.97}, "their_moment_within_spheres_in_the_crystal_μB": {"Cr": 3.07}}, "ground_state": {"method": "r²SCAN+U", "program": "dft", "energy_above_hull_meV_per_atom": 0, "magnetic_order": "ferromagnetic", "kind_of_order_is_decided_in_this_method": false}, "notes_on_the_results": {"notes": ["In HSE06 the crystal and the slab may have their open shells in different states, so its band edges are less sure.", "The remaining notes are on the crystal's structure and ground state.", "The crystal's relaxation moved far from the starting structure.", "Learned potentials relaxed some other structures of this formula and put them higher, and DFT didn't calculate them, so one may still be lower.", "The lowest calculated mixture of competing phases rests on the fitted energy of Cr, with which that metal's compounds are usually off by 0.1 eV for each of its atoms, and seldom by over 0.3. Alloys and other metal-rich compounds of Cr are left out in r²SCAN+U, and one of them might lower the mixture.", "The magnetic order is undecided, since the lowest states are too close to rank with confidence.", "The gap depends on the order: in r²SCAN+U and on the same k-points, another state, with opposed spins and no net moment, has a gap that is 0.18 eV wider."]}, "run_times": {"this_property": ["The learned potential PET-OMat, first guess at the structure, which DFT may not use (12 atoms): 13 s on 4 vCPUs (AMD EPYC).", "The learned potential PET-OMat, screening and relaxations of candidate slabs, 3 runs (at most 96 atoms): from 40 s (1 face) to 6.2 min (12 faces) on 16 vCPUs, summing to 8.9 min.", "r²SCAN+U relaxation in a fixed cell, 9 runs (spin-polarised): from 12 s (12 atoms, 72 k-points, 4 steps) to 2.0 min (72 atoms, 6 k-points, cell with vacuum, 6 steps) on 16 vCPUs (AMD EPYC), summing to 7.5 min.", "r²SCAN+U single point, 3 runs (12 atoms, spin-polarised): from 22 s (80 k-points) to 42 s (72 k-points) on 4 vCPUs (AMD EPYC), summing to 88 s.", "r²SCAN+U single point, 10 runs (spin-polarised, cell with vacuum): from 12 s (24 atoms, 9 k-points) to 72 s (72 atoms, 8 k-points) on 16 vCPUs (AMD EPYC), summing to 6.5 min.", "r²SCAN+U single point with band energies, 3 runs (spin-polarised, cell with vacuum): from 1.9 min (48 atoms, 12 k-points, bands at 29 k-points) to 4.0 min (72 atoms, 8 k-points, bands at 22 k-points) on 16 vCPUs (AMD EPYC), summing to 8.2 min.", "r²SCAN+U single point with band energies, 2 runs (12 atoms, bands at 1 k-point, spin-polarised): 12 s (32 k-points) and 15 s (75 k-points) on 4 vCPUs (AMD EPYC).", "HSE06 single point (12 atoms, 32 k-points, spin-polarised): 11 s on 16 vCPUs (AMD EPYC).", "HSE06 single point, 3 runs (spin-polarised, cell with vacuum): from 10 min (24 atoms, 9 k-points) to 44 min (48 atoms, 6 k-points) on 16 vCPUs (AMD EPYC), summing to 68 min.", "Together these used 27 vCPU-hours.", "These runs were for 3 cuts of its faces together."]}}